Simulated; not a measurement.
{"formula": "La2Ir3In5", "space_group": "Cmc2_1", "property": "orbital make-up of the electronic states", "method": {"name": "r²SCAN, with Löwdin's projections of the states", "program": "our DFT code", "known_error": "In our tests on 61 crystals, our DFT code and VASP agreed within 0.05 eV on a centre and 1 point on a share nine times in ten, but another choice of orbitals often changes a share by 10 to 60% of itself, and typically moves a centre by 0.1 eV, or by 0.3 for an early metal's d and 0.7 for a metal's p."}, "notes": ["Our DFT code projects the states on free atoms' orbitals, made orthogonal by Löwdin's method, and our own script averages over energy, so counts and shares are approximate.", "A shell's centre is the mean energy of the middle 80% of its filled states, over all its element's atoms, and its marks are the means around their 10% and 90% points. Its count includes its share of the bonds, so a formally empty shell has one too.", "Energies are from the Fermi level, and states are counted down to −12 eV, or −17 for La 5d, In 5s and In 5p. A shell may have gaps between its marks, so its centre is a mean and needn't be a level. Weight in a distant band can pull a mark far out, and the centre too.", "Densities of states are of both spins, and are converged to about 5%, except beside narrow peaks and in dips. Those at the Fermi level are averaged over about 0.1 eV, so beside a steep edge they take in its tail.", "The rest of the states lies in shells that aren't named, such as most elements' outer s, or in no orbital, as between the atoms. Most metals' empty p shells aren't projected on, so their neighbours' counts and shares take in part of that weight.", "The d shell of La is wide enough to take in part of the neighbours' states, so its weight in the filled states and at the Fermi level can be too high.", "The f shell of La is empty in the free atom, so its count is mixed in from other states, and its weight in the filled states and at the Fermi level depends much on the projection.", "These states are calculated without spin–orbit coupling, which would split In 5p and Ir 5d."], "values": {"filled_shells": {"La 5d": {"electrons_per_atom": 2.2, "centre_eV": -2.69, "lower_mark_eV": -6.1, "upper_mark_eV": -0.4}, "La 4f": {"electrons_per_atom": 0.2, "centre_eV": -1.7, "lower_mark_eV": -3.6, "upper_mark_eV": -0.3}, "Ir 5d": {"electrons_per_atom": 8.1, "centre_eV": -2.24, "lower_mark_eV": -3.7, "upper_mark_eV": -1.1}, "In 5s": {"electrons_per_atom": 1.1, "centre_eV": -5.79, "lower_mark_eV": -8.1, "upper_mark_eV": -2.0}, "In 5p": {"electrons_per_atom": 1.9, "centre_eV": -3.06, "lower_mark_eV": -6.9, "upper_mark_eV": -0.5}}, "states_at_the_fermi_level_per_eV_per_atom": 0.52, "mean_states_per_eV_per_atom_in_ranges_from_the_fermi_level": {"−1.5 to 0 eV": 0.58, "−0.3 to 0 eV": 0.51, "0 to 0.3 eV": 0.51, "0 to 1.5 eV": 0.47}, "shares_at_the_fermi_level_percent": {"In 5p": 37, "Ir 5d": 25, "La 5d": 23, "In 5s": 4, "La 4f": 3, "the rest": 7}, "states_at_the_fermi_level_per_eV_per_atom_of_its_element": {"La 5d": 0.6, "La 4f": 0.086, "Ir 5d": 0.44, "In 5s": 0.045, "In 5p": 0.38}}, "structure": {"cell": {"a": 4.513, "b": 26.628, "c": 7.443}, "sites": [["La", "4a", 0, 0.0278, 0], ["La", "4a", 0, 0.3246, 0.1009], ["Ir", "4a", 0, 0.1099, 0.7661], ["Ir", "4a", 0, 0.2684, 0.6077], ["Ir", "4a", 0, 0.4539, 0.7875], ["In", "4a", 0, 0.0977, 0.3893], ["In", "4a", 0, 0.2067, 0.9073], ["In", "4a", 0, 0.2098, 0.3039], ["In", "4a", 0, 0.3713, 0.5485], ["In", "4a", 0, 0.4475, 0.1686]], "relaxed_in": "r²SCAN", "starting_structure": "a calculated one from the Alexandria database"}, "ground_state": {"method": "r²SCAN", "program": "our DFT code", "energy_above_hull_meV_per_atom": 29, "magnetic_order": "none"}, "notes_on_the_results": {"notes": ["Within 1.5 eV of the Fermi level the density of states, per eV and atom and averaged over about 0.1 eV, is highest (0.80) at the lower end of that range. Within 1.5 eV of the Fermi level it is lowest (0.32) at +0.95 eV."]}, "run_times": {"this_property": ["Our DFT code, r²SCAN single point with density of states (20 atoms, 320 k-points, 2,025-point k-mesh for the density of states): 6.0 min on 16 vCPUs (AMD EPYC)."]}}